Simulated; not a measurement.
{"formula": "ThNi2P2", "space_group": "Pnma", "property": "plasma frequency and Fermi velocity", "method": {"name": "r²SCAN", "program": "The DFT code and BoltzTraP2 26.3.1", "known_error": "In our tests on 28 metals, its plasma frequencies missed the measured ones by 13% in the median and were mostly too high, most of all in the magnets Fe and FeSn, at 1.7 and 2.6 times the measured."}, "notes": ["BoltzTraP2 interpolated the bands from 792 irreducible k-points. The sums over the Fermi surface are at 300 K, without spin–orbit coupling. The plasma frequency is Drude's, unscreened. All electrons are taken to have one mean free path λ, which isn't calculated. Correlations that make electrons heavier are left out."], "caution": "The crystal's structure or ground state is in some doubt; see the notes after the results.", "structure": {"cell": {"a": 8.335, "b": 3.902, "c": 9.744}, "sites": [["Th", "4c", 0.2414, 0.25, 0.1698], ["Ni", "4c", 0.0421, 0.25, 0.8794], ["Ni", "4c", 0.0824, 0.25, 0.4508], ["P", "4c", 0.3536, 0.25, 0.4501], ["P", "4c", 0.4731, 0.25, 0.8384]], "relaxed_in": "r²SCAN", "starting_structure": "a calculated one from the Materials Project"}, "values": {"plasma_frequency_eV": 2.68, "rms_fermi_velocity_1e5_m_per_s": 3.0, "resistivity_times_mean_free_path_1e-16_ohm_m2": 21.9, "lowest_plasma_frequency_eV": 2.32, "highest_plasma_frequency_eV": 3.02, "resistivity_times_mean_free_path_along_best_axis_1e-16_ohm_m2": 18.0, "resistivity_times_mean_free_path_along_worst_axis_1e-16_ohm_m2": 31.9}, "ground_state": {"method": "r²SCAN", "program": "dft", "energy_above_hull_meV_per_atom": 0, "magnetic_order": "none"}, "notes_on_the_results": {"notes": ["The plasma frequency is 3.02 eV along b, 2.67 along a and 2.32 along c, with a root mean square of 2.68. On their own k-mesh, these sums have 0.49 states per eV and atom at the Fermi level.", "The resistivity times λ is 18.0 × 10⁻¹⁶ Ω m² along b, 20.0 along a and 31.9 along c, with a harmonic mean of 21.9.", "The remaining notes are on the crystal's structure and ground state.", "Learned potentials relaxed some other structures of this formula and put them higher, and DFT didn't calculate them, so one may still be lower."]}, "run_times": {"this_property": ["r²SCAN single point with band energies, 8 runs (20 atoms, 144 k-points): from 17 s (bands at 54 k-points) to 56 s (bands at 320 k-points) on 16 vCPUs (AMD EPYC), summing to 4.9 min.", "BoltzTraP2, band interpolation and Boltzmann transport, 4 runs (20 atoms): from 3 s (11 bands, 54 irreducible k-points) to 10 s (11 bands, 792 irreducible k-points) on 4 vCPUs (AMD EPYC), summing to 20 s.", "Together these used 80 vCPU-minutes."]}}